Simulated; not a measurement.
{"material": "amorphous SiO₂/largely crystalline HfO₂ with an oxide layer of 50% Dy and 50% Gd, at 3.6×10¹⁴ cations/cm²", "family": "thinner and thicker dipole layers between amorphous silica and largely crystalline hafnia", "design": {"dopant": "Dy", "codopant": "Gd", "share": 50, "cations": 4}, "added_cations_1e14_per_cm2": {"Dy": 1.81, "Gd": 1.81}, "method": "Learned potentials made this structure. NEP89 quenched the two films, and PET-MAD relaxed them, and then, with every mass set to 25 u, melted the middle of the stack at 5000 K, held it at 3200 K for 4.5 ps, cooled it to 1400 K in 9 ps and then to 100 K, and relaxed it. r²SCAN in VASP at 420 eV (PAW, Γ point, dipole correction) then relaxed it for up to 12 steps, towards 0.12 eV/Å. Atoms tagged 0 stayed where the potentials put them, and those tagged 2 moved as one body. A threshold shift is the vacuum step of a blank, which is the same stack with a layer of HfO₂, less this stack's. The learned potential is poor for open 4f shells, so it melted Y in place of Dy, and only the DFT relaxation tells the two apart. There Dy is trivalent, with its 4f electrons held in the core, so their levels are left out of the gap. The learned potential is poor for open 4f shells, so it melted Y in place of Gd, and only the DFT relaxation tells the two apart. There Gd is trivalent, with its 4f electrons held in the core, so their levels are left out of the gap. Our DFT code has no PAW file of Eu, Gd or Yb with 4f in the core, so VASP calculated these cells. The undoped ones are our DFT code's. The blank's layer has as many cations as this one. What HSE06 adds to the blank is taken from a blank with eight. No cell was tested for whether bonds still join the silica to the hafnia.", "check_against_measurements": "At this dose the method failed its check. With La, Al and Y, mean shifts from the blank were 0.165 V off, where predicting no shift gives 0.166, though the three came out in the measured order. From the stack with no layer, which wasn't the check's zero, they were 0.05 V off. The measured values were interpolated or scaled from other doses, and the other elements and quantities are unchecked at this one. Measured with Dy alone, in other stacks: about −0.25 V from a 1 nm cap, of which an unknown share reached the interface (Van Elshocht et al., Journal of Vacuum Science and Technology B 27, 209, 2009). Measured with Gd alone, in other stacks: about −0.35 V from a cap of unknown dose, though +0.11 V without the gate's silicon overlayer (Caraveo-Frescas et al., Applied Physics Letters, 2012).", "limits": "There is no silicon channel, gate metal or fixed charge, and the layer was put at the interface by hand. The potentials have no explicit long-range electrostatics. PET-MAD's energies favour large dipoles more than r²SCAN's do, so it probably exaggerates differences between layers. The slab's free faces can set its gap. The melt's height is fixed by an assumed volume for each oxide, which the added thickness mostly repeats.", "note": "This is one small glass. Its step scatters from glass to glass by 0.6 to 1.2 V, depending on the layer, so only the mean of many is a prediction. A state's shares are of its weight inside VASP's PAW spheres, and another division would give other shares.", "caution": "Some of these results are doubtful; see the notes after them.", "zero_of_the_shifts": "The blank only adds HfO₂ to HfO₂, which should shift nothing, yet its vacuum step lies 0.21 ± 0.05 V from that of the stack with no layer, for an unknown cause. So the zero of these shifts is unsure by about that much, and those from the blank were mostly more negative than the measured ones.", "threshold_shift_of_all_cells_V": {"mean": -0.305, "standard_error": 0.072, "cells": 127, "mean_from_the_stack_with_no_layer": -0.09}, "r2SCAN": {"vacuum_step_hafnia_less_silica_eV": -0.787, "slab_gap_eV": 4.354, "highest_filled_state_shares": {"O": 0.94, "Si": 0.0, "Hf": 0.06, "Gd": 0.0, "Dy": 0.0}, "lowest_empty_state_shares": {"O": 0.13, "Si": 0.0, "Hf": 0.87, "Gd": 0.0, "Dy": 0.0}, "threshold_shift_V": -0.13, "largest_force_left_eV_per_angstrom": 0.093, "dopants": {"Dy": {"effective_coordination_number": 5.29, "oxygen_bond_angstrom": 2.273, "share_of_its_oxygens_on_Si": 0.73, "share_of_its_oxygens_on_Hf": 0.45}, "Gd": {"effective_coordination_number": 4.21, "oxygen_bond_angstrom": 2.259, "share_of_its_oxygens_on_Si": 0.88, "share_of_its_oxygens_on_Hf": 0.25}}, "Si_O_Si_bridges": 41, "oxygens_on_one_Si": 14, "O_O_bonds": 0}, "structure_from_the_learned_potentials": {"cell_angstrom": [10.5, 10.5, 28.0], "elements": "O Si O O O O O O Si Si O O O Si O O O Si O O Si O O O Si Si O Si Si Si Si O O O O O O Si Si O Si O Si O O O O O Si Si O O O Si O O O Si O O Si O Si O O Si Si O O O O O Hf O O O Hf O O O O O O O O O Hf O Hf O O O O O O O Hf O O O O O Hf O Hf O O O Hf O Hf Hf Hf O O O Hf O Hf Hf O O O Hf Hf O Hf O Hf O O Hf O O O Hf O Hf Hf Hf O Hf O O O O Gd Dy O O Dy O Gd O", "tags": "1100001100011111010100011011000110001000100101011100010010010101011010002121112222112222121221221112211112122222121211112112212221221111121221111111111111", "positions_angstrom": [[0.253, 3.986, 12.093], [0.904, 0.998, 9.33], [7.84, 9.416, 5.726], [8.157, 5.403, 7.516], [1.144, 0.239, 5.973], [3.814, 4.537, 5.714], [7.06, 8.93, 10.37], [6.681, 0.948, 9.857], [5.002, 1.686, 6.249], [2.759, 5.348, 6.676], [5.724, 2.92, 5.503], [3.947, 1.067, 11.651], [4.54, 9.887, 9.764], [3.418, 10.23, 10.868], [8.342, 2.833, 11.688], [6.729, 9.966, 12.755], [7.448, 3.324, 9.024], [9.192, 4.183, 11.557], [1.737, 1.59, 8.095], [0.691, 9.489, 12.342], [8.158, 5.497, 5.888], [0.932, 2.723, 5.775], [3.029, 6.828, 6.095], [9.2, 4.82, 10.027], [10.405, 8.198, 11.704], [9.995, 9.21, 8.779], [9.99, 8.506, 10.177], [1.278, 2.812, 11.677], [6.322, 9.556, 6.292], [4.019, 7.942, 6.71], [8.679, 4.283, 8.566], [4.879, 5.814, 10.183], [8.566, 5.171, 12.719], [1.177, 5.092, 6.575], [6.14, 9.698, 7.91], [0.122, 8.522, 5.73], [1.348, 1.578, 12.729], [4.744, 5.787, 8.572], [5.435, 4.437, 5.957], [9.903, 0.354, 8.828], [7.379, 8.68, 11.976], [5.652, 0.36, 5.632], [0.051, 3.935, 6.353], [5.381, 3.182, 12.518], [9.838, 3.474, 7.748], [4.94, 2.934, 10.008], [8.956, 8.503, 7.766], [1.97, 0.032, 10.157], [0.531, 0.268, 13.244], [6.173, 2.334, 9.147], [4.578, 7.365, 8.147], [5.369, 8.294, 5.878], [9.338, 4.465, 5.399], [5.088, 0.486, 15.476], [8.583, 6.984, 5.488], [2.973, 9.179, 6.62], [0.622, 2.24, 10.313], [1.333, 9.26, 6.577], [5.412, 1.902, 7.794], [2.8, 3.427, 11.539], [9.041, 8.372, 6.144], [3.471, 8.898, 11.831], [1.845, 1.586, 6.475], [5.801, 1.816, 14.896], [5.596, 4.886, 7.519], [4.283, 2.66, 11.464], [6.133, 9.948, 9.493], [3.397, 1.702, 6.066], [9.536, 0.745, 13.632], [3.217, 5.222, 8.259], [0.969, 8.95, 8.134], [6.674, 5.241, 5.258], [6.403, 7.8, 22.315], [6.192, 9.783, 15.649], [10.359, 6.061, 22.688], [3.149, 4.668, 16.621], [7.59, 9.878, 17.187], [9.252, 2.347, 19.109], [2.301, 9.558, 22.736], [5.106, 9.549, 22.685], [2.62, 4.302, 20.912], [10.4, 4.313, 20.725], [3.688, 9.639, 19.058], [3.682, 6.187, 19.026], [2.302, 6.052, 22.73], [7.875, 0.803, 20.924], [6.401, 0.8, 22.312], [7.547, 9.554, 22.742], [9.469, 4.253, 18.596], [10.406, 0.804, 20.728], [1.126, 9.41, 18.067], [10.352, 2.565, 22.679], [2.625, 0.802, 20.92], [4.171, 6.476, 13.162], [5.156, 7.794, 20.727], [7.878, 7.807, 20.931], [2.38, 10.269, 16.334], [3.856, 10.332, 14.608], [8.712, 8.25, 16.924], [5.149, 4.299, 20.719], [2.295, 2.556, 22.73], [1.16, 1.326, 17.049], [5.105, 0.664, 18.668], [9.178, 9.662, 19.056], [10.185, 1.675, 15.456], [10.408, 7.818, 20.736], [9.106, 6.17, 19.071], [7.872, 4.308, 20.919], [3.74, 6.051, 21.202], [7.543, 2.554, 22.73], [8.99, 6.057, 21.215], [1.152, 4.306, 22.308], [2.798, 7.912, 18.395], [5.155, 0.796, 20.724], [0.743, 4.082, 17.951], [5.105, 6.045, 22.68], [9.972, 7.856, 18.336], [6.373, 9.639, 18.63], [1.25, 5.11, 16.405], [9.036, 4.694, 14.723], [5.1, 2.552, 22.678], [6.931, 4.744, 14.799], [10.253, 6.047, 15.388], [1.158, 7.807, 22.318], [1.152, 0.806, 22.313], [1.147, 6.802, 17.753], [3.741, 9.553, 21.207], [7.548, 6.05, 22.74], [8.985, 2.558, 21.205], [9.186, 0.703, 16.906], [10.357, 9.565, 22.699], [3.736, 2.553, 21.201], [3.955, 2.466, 19.055], [6.6, 1.452, 17.443], [3.155, 8.437, 16.549], [6.82, 3.156, 16.255], [5.853, 4.249, 17.544], [6.398, 4.301, 22.307], [10.435, 0.697, 18.576], [8.994, 9.557, 21.219], [2.626, 7.805, 20.924], [4.118, 4.333, 18.306], [8.572, 4.111, 16.833], [0.342, 3.553, 15.198], [8.404, 2.581, 14.841], [6.482, 7.468, 12.557], [3.069, 6.671, 11.384], [7.333, 1.595, 13.078], [4.116, 0.772, 16.808], [0.935, 6.99, 11.761], [6.113, 5.301, 12.844], [8.908, 8.283, 12.367], [4.833, 8.555, 13.607], [1.072, 0.083, 14.794]]}, "structure_after_r2SCAN": {"cell_angstrom": [10.5, 10.5, 28.0], "elements": "O Si O O O O O O Si Si O O O Si O O O Si O O Si O O O Si Si O Si Si Si Si O O O O O O Si Si O Si O Si O O O O O Si Si O O O Si O O O Si O O Si O Si O O Si Si O O O O O Hf O O O Hf O O O O O O O O O Hf O Hf O O O O O O O Hf O O O O O Hf O Hf O O O Hf O Hf Hf Hf O O O Hf O Hf Hf O O O Hf Hf O Hf O Hf O O Hf O O O Hf O Hf Hf Hf O Hf O O O O Gd Dy O O Dy O Gd O", "tags": "1100001100011111010100011011000110001000100101011100010010010101011010002121112222112222121221221112211112122222121211112112212221221111121221111111111111", "positions_angstrom": [[0.113, 4.145, 12.019], [0.838, 1.069, 9.321], [7.84, 9.416, 5.726], [8.157, 5.403, 7.516], [1.144, 0.239, 5.973], [3.814, 4.537, 5.714], [6.864, 8.972, 10.411], [6.579, 0.99, 9.888], [5.002, 1.686, 6.249], [2.759, 5.348, 6.676], [5.724, 2.92, 5.503], [3.826, 1.189, 11.574], [4.408, 9.978, 9.694], [3.309, 10.332, 10.827], [8.179, 2.966, 11.635], [6.501, 10.167, 12.745], [7.448, 3.324, 9.024], [9.032, 4.311, 11.537], [1.737, 1.59, 8.095], [0.399, 9.746, 12.367], [8.158, 5.497, 5.888], [0.932, 2.723, 5.775], [3.029, 6.828, 6.095], [9.142, 4.91, 9.994], [10.194, 8.387, 11.787], [9.995, 9.21, 8.779], [9.924, 8.553, 10.2], [1.127, 2.96, 11.619], [6.322, 9.556, 6.292], [4.019, 7.942, 6.71], [8.679, 4.283, 8.566], [4.887, 5.825, 10.19], [8.318, 5.319, 12.623], [1.177, 5.092, 6.575], [6.14, 9.698, 7.91], [0.122, 8.522, 5.73], [1.165, 1.775, 12.723], [4.744, 5.787, 8.572], [5.435, 4.437, 5.957], [9.903, 0.354, 8.828], [7.142, 8.848, 12.038], [5.652, 0.36, 5.632], [0.051, 3.935, 6.353], [5.21, 3.325, 12.394], [9.838, 3.474, 7.748], [4.856, 3.014, 9.911], [8.956, 8.503, 7.766], [1.843, 0.09, 10.171], [0.219, 0.553, 13.23], [6.139, 2.379, 9.144], [4.578, 7.365, 8.147], [5.369, 8.294, 5.878], [9.338, 4.465, 5.399], [4.488, 0.772, 15.331], [8.583, 6.984, 5.488], [2.973, 9.179, 6.62], [0.516, 2.337, 10.252], [1.333, 9.26, 6.577], [5.412, 1.902, 7.794], [2.656, 3.546, 11.413], [9.041, 8.372, 6.144], [3.311, 9.014, 11.789], [1.845, 1.586, 6.475], [5.233, 2.095, 14.785], [5.596, 4.886, 7.519], [4.131, 2.779, 11.346], [6.017, 9.998, 9.484], [3.397, 1.702, 6.066], [9.221, 1.111, 13.499], [3.217, 5.222, 8.259], [0.969, 8.95, 8.134], [6.674, 5.241, 5.258], [5.626, 8.194, 22.175], [5.614, 10.089, 15.584], [9.582, 6.455, 22.548], [2.525, 5.05, 16.558], [6.952, 10.245, 17.171], [8.543, 2.723, 18.984], [1.524, 9.952, 22.596], [4.329, 9.943, 22.545], [1.842, 4.696, 20.772], [9.623, 4.707, 20.585], [2.917, 10.079, 18.892], [2.979, 6.546, 18.926], [1.525, 6.446, 22.59], [7.098, 1.197, 20.784], [5.624, 1.195, 22.172], [6.77, 9.948, 22.602], [8.794, 4.622, 18.488], [9.629, 1.198, 20.588], [0.398, 9.741, 18.02], [9.574, 2.959, 22.539], [1.848, 1.196, 20.78], [3.893, 6.602, 13.055], [4.379, 8.188, 20.587], [7.101, 8.201, 20.791], [1.798, 10.582, 16.388], [3.318, 10.523, 14.491], [8.016, 8.594, 16.853], [4.372, 4.693, 20.579], [1.518, 2.951, 22.59], [0.547, 1.66, 17.034], [4.436, 1.052, 18.545], [8.428, 10.047, 18.94], [9.656, 1.97, 15.392], [9.631, 8.212, 20.596], [8.377, 6.531, 18.952], [7.095, 4.702, 20.779], [2.963, 6.446, 21.062], [6.766, 2.948, 22.59], [8.213, 6.451, 21.075], [0.375, 4.7, 22.168], [2.074, 8.251, 18.347], [4.378, 1.19, 20.584], [0.079, 4.461, 17.896], [4.328, 6.439, 22.54], [9.267, 8.214, 18.264], [5.637, 10.001, 18.536], [0.632, 5.471, 16.366], [8.505, 4.964, 14.685], [4.323, 2.946, 22.538], [6.426, 4.971, 14.601], [9.652, 6.372, 15.329], [0.38, 8.201, 22.178], [0.375, 1.2, 22.173], [0.449, 7.153, 17.718], [2.964, 9.947, 21.067], [6.77, 6.444, 22.6], [8.208, 2.952, 21.065], [8.579, 1.019, 16.789], [9.58, 9.959, 22.559], [2.959, 2.947, 21.061], [3.268, 2.858, 18.921], [5.986, 1.801, 17.371], [2.493, 8.731, 16.516], [6.212, 3.456, 16.105], [5.213, 4.562, 17.357], [5.62, 4.696, 22.167], [9.743, 1.057, 18.481], [8.217, 9.952, 21.079], [1.849, 8.199, 20.784], [3.527, 4.71, 18.215], [7.931, 4.432, 16.72], [-0.228, 3.867, 15.183], [7.872, 2.806, 14.79], [6.248, 7.66, 12.661], [2.788, 6.82, 11.317], [6.974, 1.829, 12.984], [3.529, 1.111, 16.664], [0.739, 7.199, 11.966], [5.809, 5.506, 12.572], [8.682, 8.464, 12.382], [4.523, 8.7, 13.694], [0.582, 0.376, 14.825]]}, "notes_on_the_results": {"known_limit": "Where our DFT code holds a lanthanide's 4f shell in the core, it uses pslibrary's PAW files with an added f projector. That projector was set by agreement with VASP, so a repeat in VASP isn't wholly independent. "}, "run_times": ["melt and quench of 2 cells with the learned potential PET-MAD, 64 runs (154 atoms): 1,922 to 4,210 s each on 4 vCPUs (AMD EPYC, Intel Xeon).", "r²SCAN relaxation in VASP, 128 runs (154 atoms): 624 to 10,352 s each on 16 vCPUs (AMD EPYC, Intel Xeon).", "HSE06 single point in VASP, 4 runs (154 atoms): 999 to 1,909 s each on 16 vCPUs (AMD EPYC, Intel Xeon)."]}